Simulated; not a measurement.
{"formula": "Fr2(NH3)H2", "space_group": "Cm", "property": "spin–orbit splittings at the band edges", "method": {"name": "r²SCAN with spin–orbit coupling", "program": "dft", "known_error": "In our tests on 11 semiconductors with no atom heavier than tellurium, r²SCAN's split-off energies were typically 5% under the measured ones (in Carrier and Wei, arXiv:cond-mat/0403409), while its gaps are usually too narrow, and its spin splittings have had only one test against measurement (Sakano et al., arXiv:1205.3005)."}, "notes": ["The bands, and so the gap, were made self-consistent with spin–orbit coupling, with no atom moved.", "Coordinates of k are in the reciprocal axes of the conventional cell.", "The remaining notes are on the crystal's structure and ground state.", "Nearly all the compounds of Fr from which the hull is built are copies of like elements' compounds, so a missing competing phase is likelier than usual.", "The gap in r²SCAN is typically 20 to 30% too narrow, by our tests."], "values": {"r²SCAN_gap_without_the_coupling_eV": 3.03, "r²SCAN_gap_with_the_coupling_eV": 2.98, "valence_top_at": "near k = (0.97, 0, −0.46)", "conduction_bottom_at": "near k = (0.62, 0, 0.41)", "valence_spin_splitting_meV": 13, "valence_spin_splitting_coefficient_α_eV_Å": 0.19, "conduction_spin_splitting_meV": 53}, "structure": {"cell": {"a": 10.75, "b": 4.58, "c": 7.195, "beta": 96.51}, "sites": [["Fr", "2a", 0, 0, 0], ["Fr", "2a", 0.2978, 0, 0.4044], ["N", "2a", 0.5608, 0, 0.6943], ["H", "2a", 0.0119, 0, 0.449], ["H", "2a", 0.6382, 0, 0.7911], ["H", "2a", 0.7187, 0, 0.081], ["H", "4b", 0.0611, 0.3185, 0.6098]], "relaxed_in": "r²SCAN", "starting_structure": "a guess, made by putting other elements into another crystal's structure, with its cell estimated from like compounds, by learned potentials and a fit to DFT's volumes"}, "ground_state": {"method": "r²SCAN", "program": "dft", "energy_above_hull_meV_per_atom": 15, "magnetic_order": "none"}, "notes_on_the_results": {"notes": ["Without the coupling, neither edge is a threefold level that lies clear of the other bands, so no split-off energy is given.", "Spins at the valence edge: the band's two branches lie 13 meV apart. The edge lies 0.035 Å⁻¹ from the zone-boundary point k = (1, 0, −0.5), where time reversal makes them meet, and 3.3 meV higher than the band there. Near that point they part by 2αk, with a linear coefficient α of 0.19 eV Å roughly along [1 0 −3], 0.08 along [0 1 0], and next to nothing at right angles to both. The spins turn the opposite way to k as k goes round the point, in Dresselhaus's pattern. Their component along any one axis makes up at most 84% of their squared length, with each direction of k weighted by its splitting squared. Rashba's pattern makes up 14% of the spins' squared length, with the same weights.", "Spins at the conduction edge: the band's two branches lie 53 meV apart, with their spins along [0 1 0]. The edge is a valley away from the k-points at which time reversal makes them meet, so it has no linear coefficient. Of such points the band comes nearest to the edge at the zone-boundary point k = (1, 0, −0.5), 62 meV higher, near which its branches part by 2αk, with α of 0.17 eV Å roughly along [0 0 1], 0.11 along [0 1 0], and next to nothing at right angles to both."]}, "run_times": {"this_property": ["r²SCAN+SOC single point with band energies (8 atoms, 64 k-points, with a search for the band edges over many further k-points): 2.1 min on 16 vCPUs (Intel Xeon)."]}}